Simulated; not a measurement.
{"property": "adsorption energy beyond DFT", "adsorbate": "SiH4", "adsorbate_name": "silane", "adsorbate_formula": "H4Si", "surface": "a free monolayer of MoS₂", "series": ["Adsorption of the hydrides of Si, P, S and Cl on a free monolayer of MoS₂, changing the element", "Adsorption of the chlorosilanes on a free monolayer of MoS₂, changing the number of Cl", "Adsorption of the methylsilanes on a free monolayer of MoS₂, changing the number of methyl groups", "Adsorption of the dimethylaminosilanes on a free monolayer of MoS₂, changing the number of amino groups", "Adsorption of SiHx on a free monolayer of MoS₂, changing the number of H", "Adsorption of the compounds SiX4 on a free monolayer of MoS₂, changing the ligands", "Adsorption of the compounds MH4 on a free monolayer of MoS₂, changing the central atom M", "Adsorption of SiH4 on layered materials, changing the material"], "definition": "The energy of the slab with one adsorbate, less those of the relaxed clean slab and the free adsorbate, so that a negative one means binding. It has no zero-point, thermal or spin–orbit term.", "slab": "The sheet has the bulk crystal's lattice, and one atom is held so that it can't drift. Its cell has 32 S and 16 Mo, and one adsorbate on one side, which is 0.72 per nm².", "structures": "A value beyond DFT is from single points on r²SCAN+rVV10's lattice and structures, and not at its own minimum. The structure with the adsorbate is the lowest found in which it stays whole, from poses that learned potentials proposed. No atom of it is within bonding distance of the surface, and it has no ordinary hydrogen bond.", "methods": {"RPA": "Exact exchange and the RPA's correlation on PBEsol's orbitals, with PAW, cutoffs of 570 eV for the orbitals and 200 eV for the response, and the DFT code's own corrections for that cutoff and for the mesh. It takes the whole slab, without spin, in a cell 20 Å high, with the k-point (0.5, 0.5), and the free adsorbate in a box. rSE adds renormalised single excitations.", "the functionals": "Plane-wave PAW DFT, with a dipole correction and Gaussian smearing of 0.01 eV, extrapolated to none. r²SCAN+rVV10 relaxed the slabs at a cutoff of 570 eV with a shifted 2×2 mesh. rev-vdW-DF2, RPBE-D3, HSE06-D3 and ωB97M-V are self-consistent single points on those structures, at 510 eV (570 for ωB97M-V). D3 is the dftd3 library's, with zero damping for RPBE and Becke–Johnson damping for HSE06. The free adsorbate is in a box, at Γ. The DFT code's cutoffs are the middle of a smooth edge, and its single points have its search for lower electronic states. The slab's runs have no spin, and that with the adsorbate was tested for a magnetic state."}, "known_errors": {"beyond DFT": "This sort of face and adsorbate is unchecked against measurements. In 76 adsorptions on covalent faces, mostly weak ones (with a median of 0.4 eV), correcting a cluster to CCSD(T) moved RPA+rSE by 0.03 eV (6%) on average, and the RPA alone lay 0.09 eV (17%) from the result. In tests of convergence alone, a finer mesh or a higher response cutoff moved the RPA by 0.01 eV (1%) on average.", "the functionals": "Against 9 measured energies of hydrocarbons, N₂ and CO on graphite or graphene, r²SCAN+rVV10 passed our check. It missed them by 0.01 eV on average (3% of their mean), and changes between like cases by 0.02 eV (7%). The other methods' errors in the energies were 6% in rev-vdW-DF2 and 6% in RPBE-D3. None of those adsorbates had Si, so this case counts as unchecked. In 76 adsorptions of molecules on silicon and, less often, its oxide and nitride, mostly weak ones, the mean differences from our values corrected to CCSD(T) were 8% (0.05 eV) for r²SCAN+rVV10, 10% for rev-vdW-DF2, 12% for ωB97M-V, 15% for RPBE-D3 and 17% for HSE06-D3. In 70 random cases, two searches that were at least as thorough as this one differed by over 0.05 eV in five (by up to 1.2 eV, or about 50%), and in a sixth only one of them found a minimum with the molecule whole. So a lower structure is missed in a few per cent or more. In 25 cases, 1.3 to 2 times the area moved the energy by 0.02 eV on average (1%), and 0.19 at most. In 27 cases on nine crystalline faces, a slab half as thick again moved it by 0.01 eV on average (1%) and 0.08 at most, but on rutile TiO₂(110) the thickness moved it by up to 0.3 eV (12%)."}, "adsorption_energy_eV": {"RPA+rSE": -0.18, "RPA": -0.15, "r²SCAN+rVV10": -0.18, "rev-vdW-DF2": -0.19, "RPBE-D3": -0.22, "HSE06-D3": -0.31, "ωB97M-V": -0.23}, "agreement": "All the methods agree on the sign.", "parts_of_RPA+rSE_eV": {"without_correlation": 0.19, "RPA_correlation": -0.34, "single_excitations": -0.03}, "structure": {"about": "In Å, from the slab's nearest atom, with z along the outward normal.", "cell_ang": [[12.693, 0.0, 0.0], [-6.346, 10.992, 0.0], [0.0, 0.0, 20.0]], "adsorbate": ["Si 0.02 -0.05 3.46", "H -1.18 0.69 2.98", "H -0.02 -1.44 2.94", "H 0.03 -0.08 4.94", "H 1.24 0.63 2.96"], "nearest_atoms_of_the_slab": ["S 0.00 0.00 0.00", "S -1.58 -2.75 0.01", "S 3.17 0.00 0.01", "S 1.59 -2.75 0.01", "S -1.59 2.75 0.01", "S -3.17 0.00 0.01", "S 1.59 2.75 0.01", "Mo 0.00 -1.83 -1.55", "Mo 1.59 0.92 -1.55", "Mo -1.59 0.92 -1.55"]}, "run_times": ["the RPA on PBEsol's orbitals, in the DFT code, 2 runs (48 to 53 atoms): 52 to 55 s each on one H100.", "the RPA on PBEsol's orbitals, for the free adsorbate, in the DFT code (5 atoms): 13 s on one H200."]}